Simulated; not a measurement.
{"formula": "GdTaO4", "space_group": "I4_1/a", "property": "electronic permittivity and Born charges", "method": {"name": "HSE06 perturbation theory, with the ions held, on the structure from r²SCAN, in its magnetic order", "program": "dft", "known_error": "In our tests of HSE06 on 15 magnetic insulators, beside four in which it gave no value or didn't finish, the electronic permittivity was typically 6% from the measured one, and no crystal's mean error was much over 10%, except in two compounds of Eu, whose values were 20 and 51% too high."}, "notes": ["The indices and the reflectance, at normal incidence, hold well below the gap and above the vibrations, and the polarisability is by Clausius and Mossotti's relation. A single permittivity is a mean over directions, and the single index and the reflectance follow from the mean electronic permittivity. The principal indices are listed lowest first, and the birefringence is their spread.", "Tensors have x along a and y in the plane of a and b, and a Born tensor is that of the atom at its site's listed position, with a row for each direction of the field.", "The structure's stability wasn't tested in HSE06.", "The values leave out spin–orbit coupling.", "The remaining notes are on the crystal's structure and ground state.", "In a wide-gap oxide of Ti, V, Nb, Ta, Mo or W, the gap in r²SCAN is typically 0 to 15% below the measured edge of absorption, by our tests.", "r²SCAN can choose the wrong magnetic order, or give one to a crystal that really has none."], "structure": {"origin_choice": 2, "cell": {"a": 5.25, "c": 11.115}, "sites": [["Gd", "4a", 0, 0.25, 0.125], ["Ta", "4b", 0, 0.25, 0.625], ["O", "16f", 0.175, 0.0033, 0.7146]], "relaxed_in": "r²SCAN", "starting_structure": "a guess, made by putting other elements into another crystal's structure, and relaxing or resizing it with learned potentials"}, "values": {"electronic_permittivity": 4.04, "refractive_index": 2.01, "principal_refractive_indices": [1.983, 2.024, 2.024], "birefringence": 0.042, "reflectance_below_the_gap": 0.113, "electronic_polarisability_Å3_per_formula_unit": 9.21, "electronic_permittivity_tensor": [[4.1, 0, 0], [0, 4.1, 0], [0, 0, 3.93]], "born_charges_e": [{"site": "Gd", "mean": 4.27, "tensor": [[4.37, -0.19, 0], [0.19, 4.37, 0], [0, 0, 4.07]]}, {"site": "Ta", "mean": 5.27, "tensor": [[5.36, 0.23, 0], [-0.23, 5.36, 0], [0, 0, 5.07]]}, {"site": "O", "mean": -2.38, "tensor": [[-2.24, 0.79, -0.42], [0.81, -2.63, 0.72], [-0.32, 0.75, -2.29]]}]}, "ground_state": {"method": "r²SCAN", "program": "dft", "energy_above_hull_meV_per_atom": 16, "magnetic_order": "antiferromagnetic"}, "notes_on_the_results": {"notes": ["The remaining notes are on the crystal's structure and ground state.", "The crystal lies 16 meV per atom above another structure of this formula, one from the Materials Project in space group P2/c."]}, "run_times": {"this_property": ["HSE06 single point (12 atoms, 16 k-points, spin-polarised): 23 s on 16 vCPUs (AMD EPYC).", "HSE06 DFPT permittivity and Born charges with their ground state (12 atoms, 16 k-points, spin-polarised): 3.7 min on 16 vCPUs (AMD EPYC).", "Together these used 66 vCPU-minutes."]}}